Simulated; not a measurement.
{"formula": "CrBr2F2", "space_group": "Cmmm", "property": "orbital make-up of the electronic states", "method": {"name": "r²SCAN+U+rVV10 (U = 1 eV on Cr), with Löwdin's projections of the states", "program": "our DFT code", "known_error": "In our tests on eleven compounds of Cr to Ni, VASP's U, which acts on other orbitals than our DFT code's, gave the d states 1 to 9 points more of the valence edge, in one made the lowest empty state another band's, and moved the d states' centre up by up to 0.4 eV and the anion's p down by up to 0.6 in the five where those were compared, while another choice of orbitals often changes a share by 10 to 60% of itself."}, "notes": ["Our DFT code projects the states on free atoms' orbitals, made orthogonal by Löwdin's method, and our own script averages over energy, so counts and shares are approximate.", "A shell's centre is the mean energy of the middle 80% of its filled states, over all its element's atoms, and its marks are the means around their 10% and 90% points. Its count includes its share of the bonds, so a formally empty shell has one too.", "What a shell has below the lowest energy that is counted, as in the 2s bands of N, O and F, is left out, so its count can be short.", "Energies are from the valence-band top, and states are counted down to −12 eV. A shell may have gaps between its marks, so its centre is a mean and needn't be a level. Weight in a distant band can pull a mark far out, and the centre too.", "The U lowers the filled states of the shell that it acts on and raises the empty ones, so these figures depend on its size.", "The shares of the highest filled and the lowest empty state are means over any states that are degenerate with them. Those within 0.3 eV can differ, since a flatter band nearby can outweigh that state.", "The rest of the states lies in shells that aren't named, such as most elements' outer s, or in no orbital, as between the atoms. Most metals' empty p shells aren't projected on, so their neighbours' counts and shares take in part of that weight.", "These states are calculated without spin–orbit coupling, which would split Br 4p.", "The remaining notes are on the crystal's structure and ground state.", "A non-collinear magnetic order, of which none was calculated, may be lower.", "In our tests on five chlorides and bromides, the gap in r²SCAN with a U was up to 1.5 eV too narrow. We have tested no fluoride, whose gap may be several eV too narrow.", "r²SCAN+U+rVV10 can choose the wrong magnetic order, or give one to a crystal that really has none."], "caution": "The crystal's structure or ground state is in some doubt; see the notes after the results.", "structure": {"cell": {"a": 7.736, "b": 8.633, "c": 2.926}, "sites": [["Cr", "2a", 0, 0, 0], ["Br", "4i", 0, 0.2892, 0], ["F", "4h", 0.1609, 0, 0.5]], "relaxed_in": "r²SCAN+U+rVV10 (U = 1 eV on Cr)", "starting_structure": "a calculated one, made by putting other elements into a structure from the Materials Project or the Crystallography Open Database and relaxing it with the learned potential PET-OMat"}, "values": {"filled_shells": {"Cr 3d": {"electrons_per_atom": 4.0, "centre_eV": -3.4, "lower_mark_eV": -6.7, "upper_mark_eV": -1.8}, "Br 4p": {"electrons_per_atom": 5.1, "centre_eV": -2.42, "lower_mark_eV": -4.4, "upper_mark_eV": -0.9}, "F 2p": {"electrons_per_atom": 5.6, "centre_eV": -5.69, "lower_mark_eV": -6.9, "upper_mark_eV": -3.7}}, "shares_within_0.3_eV_of_the_valence_band_top_percent": {"Br 4p": 93, "Cr 3d": 3, "F 2p": 1, "the rest": 3}, "shares_within_0.3_eV_of_the_conduction_band_bottom_percent": {"Br 4p": 96, "Cr 3d": 1, "the rest": 2}, "shares_of_the_highest_filled_state_percent": {"Br 4p": 97, "the rest": 3}, "shares_of_the_lowest_empty_state_percent": {"Br 4p": 96, "the rest": 3}}, "ground_state": {"method": "r²SCAN+U+rVV10", "program": "our DFT code", "energy_above_hull_meV_per_atom": 119, "magnetic_order": "antiferromagnetic"}, "notes_on_the_results": {"notes": ["The remaining notes are on the crystal's structure and ground state.", "In its magnetic order, a distortion shifts atoms by up to 0.01 Å, which is averaged out in the structure that is given.", "The electrons with a U may settle in several states, and this is the lowest that a search found in this cell."]}, "run_times": {"this_property": ["Our DFT code, r²SCAN+U+rVV10 single point with density of states (20 atoms, 80 k-points, 490-point k-mesh for the density of states, spin-polarised): 42 s on 16 vCPUs (AMD EPYC)."]}}